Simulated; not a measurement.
{"formula": "La2Co15Al2", "space_group": "R-3m", "property": "orbital make-up of the electronic states", "method": {"name": "r²SCAN, with Löwdin's projections of the states", "program": "our DFT code", "known_error": "In our tests on 61 crystals, our DFT code and VASP agreed within 0.05 eV on a centre and 1 point on a share nine times in ten, but another choice of orbitals often changes a share by 10 to 60% of itself, and typically moves a centre by 0.1 eV, or by 0.3 for an early metal's d and 0.7 for a metal's p."}, "notes": ["Our DFT code projects the states on free atoms' orbitals, made orthogonal by Löwdin's method, and our own script averages over energy, so counts and shares are approximate.", "A shell's centre is the mean energy of the middle 80% of its filled states, over all its element's atoms, and its marks are the means around their 10% and 90% points. Its count includes its share of the bonds, so a formally empty shell has one too.", "Energies are from the Fermi level, and states are counted down to −12 eV, or −17 for La 5d and Al 3p. A shell may have gaps between its marks, so its centre is a mean and needn't be a level. Weight in a distant band can pull a mark far out, and the centre too.", "Densities of states are of both spins, and are converged to about 5%, except beside narrow peaks and in dips. Those at the Fermi level are averaged over about 0.1 eV, so beside a steep edge they take in its tail.", "The rest of the states lies in shells that aren't named, such as most elements' outer s, or in no orbital, as between the atoms. Most metals' empty p shells aren't projected on, so their neighbours' counts and shares take in part of that weight.", "The d shell of La is wide enough to take in part of the neighbours' states, so its weight in the filled states and at the Fermi level can be too high.", "The f shell of La is empty in the free atom, so its count is mixed in from other states, and its weight in the filled states and at the Fermi level depends much on the projection.", "The remaining notes are on the crystal's structure and ground state.", "r²SCAN puts the magnetic metals Cr, Fe and Co too low in energy beside many of their compounds, so one that has been made can seem unstable, most of all where that element is among its competing phases.", "r²SCAN can give a metal moments that are too large, or that the real one lacks, and can choose the wrong order."], "values": {"filled_shells": {"La 5d": {"electrons_per_atom": 2.6, "centre_eV": -2.68, "lower_mark_eV": -5.2, "upper_mark_eV": -0.6}, "La 4f": {"electrons_per_atom": 0.2, "centre_eV": -1.75, "lower_mark_eV": -3.9, "upper_mark_eV": -0.3}, "Co 3d": {"electrons_per_atom": 7.8, "centre_eV": -2.59, "lower_mark_eV": -4.5, "upper_mark_eV": -0.8}, "Al 3p": {"electrons_per_atom": 2.5, "centre_eV": -4.36, "lower_mark_eV": -7.3, "upper_mark_eV": -1.1}}, "states_at_the_fermi_level_per_eV_per_atom": 0.66, "mean_states_per_eV_per_atom_in_ranges_from_the_fermi_level": {"−1.5 to 0 eV": 0.99, "−0.3 to 0 eV": 0.81, "0 to 0.3 eV": 0.68, "0 to 1.5 eV": 1.01}, "shares_at_the_fermi_level_percent": {"Co 3d": 76, "La 5d": 6, "Al 3p": 4, "La 4f": 1, "the rest": 13}, "states_at_the_fermi_level_per_eV_per_atom_of_its_element": {"La 5d": 0.37, "La 4f": 0.078, "Co 3d": 0.63, "Al 3p": 0.26}}, "structure": {"cell": {"a": 8.421, "c": 12.438}, "sites": [["La", "6c", 0, 0, 0.3544], ["Co", "9d", 0.5, 0, 0.5], ["Co", "18f", 0.2795, 0, 0], ["Co", "18h", 0.1651, 0.8349, 0.1821], ["Al", "6c", 0, 0, 0.1037]], "relaxed_in": "r²SCAN", "starting_structure": "a calculated one from the Alexandria database"}, "ground_state": {"method": "r²SCAN", "program": "our DFT code", "energy_above_hull_meV_per_atom": 74, "magnetic_order": "ferromagnetic"}, "notes_on_the_results": {"notes": ["Within 1.5 eV of the Fermi level the density of states, per eV and atom and averaged over about 0.1 eV, is highest (1.58) at +0.80 eV. It stays above half of that from +0.33 to +1.43 eV. Within 1.5 eV of the Fermi level it is lowest (0.64) at +0.10 eV."]}, "run_times": {"this_property": ["Our DFT code, r²SCAN single point with density of states (19 atoms, 6×6×6 k-mesh, 11×11×11 k-mesh for the density of states, spin-polarised): 82 s on 16 vCPUs (AMD EPYC)."]}}